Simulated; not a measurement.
{"formula": "Ti3SeCl7", "space_group": "P3", "property": "lattice thermal conductivity", "of": {"temperature_K": 300}, "method": {"name": "the phonons' Boltzmann equation with three-phonon, four-phonon and isotope scattering but none by spins, and wave-like tunnelling between branches, on forces from r²SCAN+U+rVV10", "program": "The DFT code, phono3py 4.13 and FourPhonon 1.3, with our own scripts for the force constants", "known_error": "In our test of r²SCAN+rVV10 near 300 K on 14 crystals of layers or chains, and none of molecules, it was typically a factor of 1.4 from the measured value, and mostly too high. None of those was a metal or a magnet, or held hydrogen."}, "notes": ["The crystal is taken as perfectly ordered, and any mixing of its elements on one kind of site, as in a solid solution, would usually lower the conductivity, and greatly if their masses differ widely.", "The conductivity is a mean over directions, for the perfect lattice as it is at 0 K, whether or not that survives to this temperature.", "The force constants were fitted to the forces in 64 randomly displaced supercells, with Born charges found by perturbation theory with PBEsol+U, on the crystal as relaxed in that, with a U of 4 eV on Ti.", "Across weak bonds the value is the least sure: in three layered crystals, other random supercells moved it by 11 to 24%, and the ratio of the best direction to the worst by up to 37%.", "The strongest bonds set the cubic forces' share, which says little of a loosely held atom.", "The carriers' medians are weighted by the heat that each mode carries, and that of the free path needn't be the product of the other two. These medians follow whichever modes still carry the heat, so more scattering can raise them.", "The carriers' speed along a direction is only its part that way, and the figures that name no direction are of the mean.", "Branches are counted from the lowest at each wavevector.", "The phonons' mesh has 891 wavevectors, and a listed mode's share of the heat is that of all its equivalent wavevectors together. The modes nearest Γ also stand for the longer waves that the mesh misses, so their shares, and those of the lowest frequencies, depend on the mesh.", "Tunnelling between branches is in the conductivity, and is left out of the shares of the heat and of the medians.", "An element's sites are numbered in the order in which the structure lists them.", "The heat capacity and the diffusivity too are the vibrations' alone.", "Wavevectors q are in the reciprocal axes of the conventional cell.", "The remaining notes are on the crystal's structure and ground state.", "In our tests on five chlorides and bromides, the gap in r²SCAN with a U was up to 1.5 eV too narrow.", "r²SCAN+U+rVV10 can choose the wrong magnetic order, or give one to a crystal that really has none.", "A U can give moments to a compound with one d electron that really has none, as it does the metal SrVO₃, and VO₂, whose ions really pair.", "With a U, an order of the d orbitals can distort a crystal far more than it really does."], "caution": "Some of these results are doubtful; see the notes after them.", "structure": {"cell": {"a": 7.107, "c": 5.954}, "sites": [["Ti", "3d", 0.1595, 0.3195, 0], ["Se", "1a", 0, 0, 0.2667], ["Cl", "1b", "1/3", "2/3", 0.7569], ["Cl", "3d", 0.0112, 0.5022, 0.2188], ["Cl", "3d", 0.3246, 0.1701, 0.7636]], "relaxed_in": "r²SCAN+U+rVV10 (U = 1.4 eV on Ti)", "starting_structure": "a calculated one, made by putting other elements into a structure from the Materials Project or the Crystallography Open Database and relaxing it with the learned potential PET-OMat"}, "values": {"conductivity_W_per_m_K": 3.0, "conductivity_by_axis_W_per_m_K": {"a": 4.0, "b": 4.0, "c": 0.99}, "isotopically_pure_conductivity_W_per_m_K": 3.0, "conductivity_in_100_nm_grains_W_per_m_K": 2.2, "conductivity_by_axis_within_one_100_nm_grain_W_per_m_K": {"a": 3.0, "b": 3.0, "c": 0.71}, "frequency_below_which_heat_is_carried_in_100_nm_grains_cm-1": {"50%": 49, "90%": 124}, "percent_of_heat_by_the_lowest_three_branches_in_100_nm_grains": 79, "lattice_thermal_diffusivity_mm2_per_s": 1.8, "isochoric_heat_capacity_MJ_per_m3_K": 1.61, "heat_carriers": {"median_free_path_nm": 27, "median_speed_km_per_s": 2.3, "median_lifetime_ps": 11, "percent_of_heat_capacity_that_carries_half_the_heat": 1.7}, "heat_carriers_along_the_best_direction": {"median_speed_km_per_s": 1.9, "median_lifetime_ps": 10, "percent_of_heat_capacity_that_carries_half_the_heat": 1.1}, "heat_carriers_along_the_worst_direction": {"median_speed_km_per_s": 1.4, "median_lifetime_ps": 15, "percent_of_heat_capacity_that_carries_half_the_heat": 0.34}, "frequency_below_which_heat_is_carried_cm-1": {"50%": 44, "90%": 95}, "percent_of_heat_by_frequency_cm-1": {"0 to 25": 14, "25 to 50": 47, "50 to 75": 23, "75 to 100": 7, "100 to 125": 2, "125 to 150": 1, "150 to 175": 1, "175 to 200": 0, "200 to 225": 0, "over 225": 5}, "percent_of_heat_by_branch": {"1": 23, "2": 29, "3": 31, "4": 4, "5": 2, "6": 1, "7 to 33": 9}, "modes_that_carry_the_most_heat": [{"branch": 3, "at": "q = (1/9, 0, 0)", "equivalent_wavevectors": 6, "frequency_cm-1": 26, "speed_km_per_s": 4.3, "lifetime_ps": 30, "percent_of_heat": 4.1}, {"branch": 3, "at": "q = (0, 1/9, 1/11)", "equivalent_wavevectors": 6, "frequency_cm-1": 28, "speed_km_per_s": 4.1, "lifetime_ps": 29, "percent_of_heat": 3.1}, {"branch": 2, "at": "q = (1/9, 0, 0)", "equivalent_wavevectors": 6, "frequency_cm-1": 16, "speed_km_per_s": 2.6, "lifetime_ps": 62, "percent_of_heat": 3.0}, {"branch": 3, "at": "q = (1/9, 0, 1/11)", "equivalent_wavevectors": 6, "frequency_cm-1": 27, "speed_km_per_s": 4.1, "lifetime_ps": 21, "percent_of_heat": 2.3}, {"branch": 2, "at": "q = (1/9, 0, 1/11)", "equivalent_wavevectors": 6, "frequency_cm-1": 17, "speed_km_per_s": 2.4, "lifetime_ps": 50, "percent_of_heat": 1.8}, {"branch": 2, "at": "q = (0, 1/9, 1/11)", "equivalent_wavevectors": 6, "frequency_cm-1": 17, "speed_km_per_s": 2.4, "lifetime_ps": 37, "percent_of_heat": 1.3}, {"branch": 1, "at": "q = (1/9, 0, 1/11)", "equivalent_wavevectors": 6, "frequency_cm-1": 16, "speed_km_per_s": 2.3, "lifetime_ps": 35, "percent_of_heat": 1.2}, {"branch": 3, "at": "q = (0, 0, 1/11)", "equivalent_wavevectors": 2, "frequency_cm-1": 15, "speed_km_per_s": 2.8, "lifetime_ps": 65, "percent_of_heat": 1.2}], "heat_capacity_weighted_anharmonic_linewidth_percent_of_frequency": 1.8, "cubic_forces_at_classical_thermal_displacements_percent_of_harmonic": 19, "four_phonon_percent_of_heat_carrying_phonons_scattering": 8, "tunnelling_percent_of_conductivity": 5}, "ground_state": {"method": "r²SCAN+U+rVV10", "program": "dft", "energy_above_hull_meV_per_atom": 10, "magnetic_order": "ferromagnetic", "kind_of_order_is_decided_in_this_method": false}, "notes_on_the_results": {"notes": ["The forces are those of the ferromagnetic state that was calculated, at 0 K. Its spins or orbitals then have less symmetry than the crystal, so the fit averages the force constants over their domains, and misses the harmonic forces by 0.5%. Heat that the spins carry is left out, and so is their scattering of phonons. That scattering would lower the lattice's part, above all where the spins are disordered. In our test at 300 K, MnF₂, MnO and MnTe, and NiO and Fe₂O₃ with a U, came out at 0.7 to 1.4 times their measured conductivities, but Cr₂O₃ at 3.4 times.", "The conductivity would be 9% higher without four-phonon scattering, and 5% lower in the relaxation-time approximation.", "Our own correction for the longest sound waves, which phono3py's mesh samples poorly, gives 8% of the conductivity.", "The grains' walls are taken to scatter every phonon. The conductivity in grains includes 0.16 W/(m K) of tunnelling, which was calculated again with the walls' scattering added to the modes' widths. The values by axis within one grain include tunnelling.", "Tunnelling isn't calculated again for the mean values without four-phonon scattering and with one isotope of each element, but is held at 0.16 W/(m K).", "By the fitted force constants, the lowest optical mode at Γ is 101 cm⁻¹, with 82% of its kinetic energy on Cl (60% on Cl2 and 22% on Cl3); and the lowest mode of the waves that double the cell, at A, is 24 cm⁻¹, moving the atoms mostly perpendicular to c, with 50% of its kinetic energy on Cl (23% on Cl2 and 20% on Cl3), 32% on Ti and 17% on Se. Under 40 cm⁻¹ the fit can be off by tens of cm⁻¹, and can hide a weak instability. A mode can be low because its atoms are heavy, so these shares needn't show which atom is held most loosely.", "A separate calculation of its harmonic spectrum, by frozen waves, found no imaginary mode at its own wavevectors.", "The remaining notes are on the crystal's structure and ground state.", "The crystal's relaxation began in space group P3m1 with 11 atoms in the primitive cell, and didn't keep that symmetry."]}, "run_times": {"this_property": ["Drawing of randomly displaced supercells: 2 s on 4 vCPUs (AMD EPYC).", "r²SCAN+U+rVV10 single point, 68 runs (spin-polarised): from 37 s (66 atoms, 6 k-points) to 11 min (110 atoms, 6 k-points) on 16 vCPUs, summing to 3.8 h.", "PBEsol+U single point, 4 runs (22 atoms, spin-polarised): from 40 s (12 k-points, light settings) to 73 s (16 k-points) on 4 vCPUs (Intel Xeon), summing to 3.8 min.", "PBEsol+U single point (11 atoms, 150 k-points, spin-polarised): 13 s on 16 vCPUs (AMD EPYC).", "PBEsol+U search for the lowest filling of the orbitals, 2 runs (22 atoms, spin-polarised, light settings): 55 s (4 k-points) and 5.7 min (6 k-points) on 4 vCPUs (Intel Xeon).", "PBEsol+U relaxation, 3 runs (22 atoms, spin-polarised): from 13 s (16 k-points, 2 steps) to 1.9 min (16 k-points, 11 steps) on 16 vCPUs, summing to 2.9 min.", "PBEsol+U single point with band energies, 2 runs (11 atoms, 150 k-points, spin-polarised): 16 s (bands at 103 k-points) and 17 s (bands at 147 k-points) on 16 vCPUs (AMD EPYC).", "PBEsol+U DFPT permittivity and Born charges with their ground state (11 atoms, 64 k-points, 64-point k-mesh for the field's response in a reduced basis, 160-point k-mesh for the sum of the electric susceptibility, spin-polarised): 2.4 min on 16 vCPUs (AMD EPYC).", "phono3py and FourPhonon, phonon Boltzmann transport with three-phonon scattering and randomly sampled four-phonon processes, after a fit of force constants to given forces (11 atoms, 891 three-phonon q-points): 4.4 min on 16 vCPUs (Intel Xeon).", "Together these used 65 vCPU-hours."]}}